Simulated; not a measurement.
{"formula": "CaZrTiIr2", "space_group": "I-4m2", "property": "optical response and colour of a metal", "method": {"name": "r²SCAN", "program": "dft", "known_error": "In our tests on 21 metals, its reflectance near 633 nm missed the measured one by 4 percentage points in the median, but by 19 to 28 in copper, TiN and AuAl₂, and in an earlier test by 38 in VN."}, "notes": ["The spectrum is that of independent particles, without local fields or spin–orbit coupling. The free electrons' damping isn't calculated, but taken as 0.1 eV. The transitions between bands are smeared by 0.1 eV, and their lifetimes, which would smooth peaks and dips, are left out.", "A reflectance is a flat surface's at normal incidence, and the colour is that of its mirror reflection in daylight. They and ε are means over polarisations. The film is free-standing and has that mean ε, and the sunlight is AM1.5G. The sphere is far smaller than the wavelength, and a value for a range is a mean over photon energy. The dip is the lowest clear local minimum from 390 to 750 nm, and its place is only rough.", "The lowest plasmon is taken as the first energy at which ε₁ rises through zero with an ε₂ under 2, or under 5 if that zero is sharp. The strongest peak of energy loss can lie far higher. Over 8 eV ε₁ often grazes zero, so the plasmon can be many eV wide, and another zero could have counted. Its energy hasn't been tested against measurement."], "structure": {"cell": {"a": 4.369, "c": 10.969}, "sites": [["Ca", "2a", 0, 0, 0], ["Zr", "2c", 0, 0.5, 0.25], ["Ti", "2d", 0, 0.5, 0.75], ["Ir", "4e", 0, 0, 0.3827]], "relaxed_in": "r²SCAN", "starting_structure": "a calculated one from the Open Quantum Materials Database"}, "values": {"unscreened_plasma_energy_of_free_electrons_eV": 3.56, "least_unscreened_plasma_energy_over_polarisations_eV": 3.17, "polarisation_of_plasmon_and_onset": "along c", "lowest_plasmon_eV": 10.92, "interband_onset_eV": null, "reflectance_percent": {"450 nm": 43, "550 nm": 43, "633 nm": 43, "650 nm": 44}, "permittivity_at_633_nm": {"ε1": 4.7, "ε2": 14}, "dip_in_reflectance": {"wavelength_nm": 390, "reflectance_percent": 39}, "interband_ε2": {"0.5 eV": 44, "0.75 eV": 24, "1 eV": 18, "1.25 eV": 15, "1.5 eV": 15, "2 eV": 14, "3 eV": 11, "5 eV": 13}, "colour_CIELAB": {"L*": 72, "a*": -1, "b*": 1, "C*": 1}, "sunlight_absorbed_by_an_opaque_piece_percent": 51, "daylight_through_a_10_nm_film_percent": 31, "width_of_hyperbolic_range_eV": 0.0, "absorption_of_a_small_sphere_in_water_um2_per_um3": {"400 to 700 nm": 14, "700 to 1350 nm": 7.2}, "mean_interband_ε2_from_800_to_2500_nm": 21}, "ground_state": {"method": "r²SCAN", "program": "dft", "energy_above_hull_meV_per_atom": 44, "magnetic_order": "none"}, "notes_on_the_results": {"notes": ["The free electrons' plasma energy is 3.56 eV (3.2 across c and 4.2 along c). The plasmon is given for light polarised along c, where the crystal conducts best. That polarisation's ε₁ first rises through zero at 1.29 eV, but with an ε₂ of 14 that is too damped to count as a plasmon. The lowest zero that is sharp, or has little loss, is the plasmon at 10.92 eV.", "Up to 8 eV, the mean ε₂ of the transitions between bands has a local peak of 15 at 4.0 eV. For light polarised along c, the ε₂ of the transitions between bands is already over 1 at 0.3 eV, the lowest energy that is looked at, so no onset is given. A clear window, in which it stays under 1 just above the plasmon, is looked for only where the plasmon lies under 5 eV.", "At 633 nm, depending on the polarisation, it reflects 41% across c and 47% along c, a contrast of 6 points.", "The absorption of a small sphere of it in water has no strong, clear peak between 0.5 and 5 eV, but rises to 40 μm² per μm³ by 5 eV. The sphere's plasmon needs ε₁ near −3.5 and a small ε₂.", "From 4.37 eV to 5.00 eV, ε₁ is negative for one polarisation and positive for another, and that is the widest of several such stretches. But to count as hyperbolic it has to be larger in size than ε₂ in both, and no such range is 0.05 eV wide. Within that stretch it comes nearest at 4.80 eV, where ε is 2.2 + 13i across c and −4.6 + 10i along c."]}, "run_times": {"this_property": ["r²SCAN single point with independent-particle optics (5 atoms, 576 k-points, 91 bands, k·p interpolation between the k-points): 53 s on 4 vCPUs (AMD EPYC)."]}}